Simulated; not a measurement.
{"formula": "Mg3AuAl3Ge2", "space_group": "P-62m", "property": "plasma frequency and Fermi velocity", "method": {"name": "r²SCAN", "program": "The DFT code and BoltzTraP2 26.3.1", "known_error": "In our tests on 28 metals, its plasma frequencies missed the measured ones by 13% in the median and were mostly too high, most of all in the magnets Fe and FeSn, at 1.7 and 2.6 times the measured."}, "notes": ["BoltzTraP2 interpolated the bands from 288 irreducible k-points. The sums over the Fermi surface are at 300 K, without spin–orbit coupling. The plasma frequency is Drude's, unscreened. All electrons are taken to have one mean free path λ, which isn't calculated. Correlations that make electrons heavier are left out."], "structure": {"cell": {"a": 6.725, "c": 4.113}, "sites": [["Mg", "3f", 0.4085, 0, 0], ["Au", "1a", 0, 0, 0], ["Al", "3g", 0.7531, 0, 0.5], ["Ge", "2d", "1/3", "2/3", 0.5]], "relaxed_in": "r²SCAN", "starting_structure": "a calculated one from the Alexandria database"}, "values": {"plasma_frequency_eV": 3.42, "rms_fermi_velocity_1e5_m_per_s": 6.39, "resistivity_times_mean_free_path_1e-16_ohm_m2": 27.9, "lowest_plasma_frequency_eV": 3.35, "highest_plasma_frequency_eV": 3.55, "resistivity_times_mean_free_path_along_best_axis_1e-16_ohm_m2": 27.3, "resistivity_times_mean_free_path_along_worst_axis_1e-16_ohm_m2": 28.2}, "ground_state": {"method": "r²SCAN", "program": "dft", "energy_above_hull_meV_per_atom": 32, "magnetic_order": "none"}, "notes_on_the_results": {"notes": ["The plasma frequency is 3.35 eV in the ab plane and 3.55 along c, with a root mean square of 3.42. On their own k-mesh, these sums have 0.20 states per eV and atom at the Fermi level.", "The resistivity times λ is 28.2 × 10⁻¹⁶ Ω m² in the ab plane and 27.3 along c, with a harmonic mean of 27.9."]}, "run_times": {"this_property": ["r²SCAN single point with band energies, 2 runs (9 atoms, 360 k-points): 20 s (bands at 48 k-points) and 29 s (bands at 126 k-points) on 4 vCPUs (AMD EPYC).", "r²SCAN single point with band energies, 3 runs (9 atoms, 360 k-points): from 13 s (bands at 288 k-points) to 26 s (bands at 320 k-points) on 16 vCPUs (AMD EPYC), summing to 57 s.", "BoltzTraP2, band interpolation and Boltzmann transport, 3 runs (9 atoms, 6 bands): from 7 s (48 irreducible k-points) to 10 s (288 irreducible k-points) on 4 vCPUs (AMD EPYC), summing to 25 s.", "Together these used 20 vCPU-minutes."]}}